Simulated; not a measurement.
{"formula": "PdClF3", "space_group": "P1", "property": "magnetic ground state among collinear orders", "method": {"name": "r²SCAN+rVV10", "program": "dft", "known_error": "On oxides and halides that come out as metals without a U in our tests, it told rightly whether a magnet has a net moment or is an antiferromagnet in 25 of 44, and gave moments to 32 of 38 that have no magnetic order. Its competing phases and elements may have used any of our builds. Put on one zero, their energies agreed within 0.13 meV per atom in nine of ten, but about one magnetic run in fifty ended in another state."}, "notes": ["The moments are spins alone, and a site's is that within a sphere whose radius is about 0.4 of its atom's shortest bond.", "A label such as Pd1 counts that element's sites, in the structure's order.", "Without a U, r²SCAN+rVV10 can turn an insulating oxide or halide with moments into a metal.", "r²SCAN+rVV10 can give a metal moments that are too large, or that the real one lacks, and can choose the wrong order."], "caution": "Some of these results are doubtful; see the notes after them.", "values": {"magnetic_order": "antiferromagnetic", "kind_of_order_is_decided_in_this_method": true, "net_moment_μB_per_formula_unit": 0.0, "site_moments_μB": {"Pd1": [1.04, -1.04], "Pd2": [0.86, -0.86], "Pd4": [0.05, -0.05], "F6": [0.07, -0.07], "F5": [0.06, -0.06], "F11": [0.07, -0.07], "F12": [0.07, -0.07], "F1": [0.05, -0.05], "F3": [0.06, -0.06], "F4": [0.07, -0.07], "F10": [0.06, -0.06], "F9": [0.07, -0.07]}, "list_of_orders": [{"order": "the ground state's order (spins opposed in half of the Pd–Pd pairs at 4.01 Å, all at 6.32 Å and none at 6.89 Å)", "energy_meV_per_magnetic_atom": -15.7}, {"order": "parallel spins", "energy_meV_per_magnetic_atom": 0}, {"order": "spins opposed in none of the Pd–Pd pairs at 4.01 Å, none at 6.32 Å and all at 6.89 Å", "energy_meV_per_magnetic_atom": 0.1}, {"order": "spins opposed in none of the Pd–Pd pairs at 4.01 Å, all at 6.32 Å and all at 6.89 Å", "energy_meV_per_magnetic_atom": 2.4}, {"order": "spins opposed in all of the Pd–Pd pairs at 4.01 Å, all at 6.32 Å and none at 6.89 Å", "energy_meV_per_magnetic_atom": 68}]}, "structure": {"cell": {"a": 6.335, "b": 8.008, "c": 6.902, "alpha": 89.99, "beta": 95.68, "gamma": 90}, "sites": [["Pd", "1a", 0, 0, 0], ["Pd", "1a", 0.0007, 0.4996, 0.0022], ["Pd", "1a", 0.4993, 0.9996, 0.0007], ["Pd", "1a", 0.4999, 0.5, 0.0019], ["Cl", "1a", 0.5817, 0.7488, 0.4832], ["Cl", "1a", 0.5849, 0.2508, 0.4803], ["Cl", "1a", 0.8961, 0.7503, 0.5286], ["Cl", "1a", 0.8989, 0.2497, 0.5325], ["F", "1a", 0.0015, 0.7472, 0.9988], ["F", "1a", 0.0054, 0.2525, 0.0323], ["F", "1a", 0.2493, 0.494, 0.8144], ["F", "1a", 0.2502, 0.0052, 0.812], ["F", "1a", 0.2876, 0.5065, 0.1877], ["F", "1a", 0.2886, 0.9935, 0.1874], ["F", "1a", 0.4978, 0.7502, 0.9865], ["F", "1a", 0.4997, 0.2493, 0.0054], ["F", "1a", 0.7101, 0.0049, 0.8162], ["F", "1a", 0.7129, 0.4944, 0.8188], ["F", "1a", 0.7499, 0.9938, 0.186], ["F", "1a", 0.7515, 0.5062, 0.1866]], "relaxed_in": "r²SCAN+rVV10", "starting_structure": "a calculated one from the Alexandria database"}, "ground_state": {"method": "r²SCAN+rVV10", "program": "dft", "energy_above_hull_meV_per_atom": 83}, "notes_on_the_results": {"notes": ["By their coarse meshes of k-points, the list's energies can be several meV off.", "The crystal's structure is within 0.1 Å of space group Pm.", "The crystal's relaxation began in space group P1 with 10 atoms in the primitive cell, and didn't keep that symmetry.", "Spins are opposed in half of the Pd1–Pd2 pairs at 4.00 Å. The spins form (110) layers 2.5 Å apart, two up and two down. The pairs that F bridges at over 140° are Pd–F–Pd at 4.00 Å (168 to 179°), half opposed.", "This is the lowest state found from 17 collinear starts. The list's distances and energies, per magnetic atom, are from rougher runs with fewer k-points, on the structure relaxed from parallel spins. With the two compared states relaxed and with the full k-points, this state lies 20 meV per magnetic atom below parallel spins. The list leaves out further states, from +2.4 up. The atoms that count as magnetic here are half of the Pd.", "By our own fit to the orders' energies, the couplings compete. So a non-collinear order, which this search leaves out, is likely to be lower."]}}